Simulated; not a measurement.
{"formula": "Li6Pd2O7", "space_group": "P-1", "property": "electric field gradients and quadrupole couplings", "method": {"name": "r²SCAN", "program": "dft", "known_error": "In our tests on 74 crystals, 83 quadrupole couplings of various elements lay typically 10% from the measured ones, and within 25% four times in five, though small ones can be far off."}, "notes": ["The gradients are for atoms at rest. Vzz is the tensor's principal value of largest size. A coupling is the size of eQVzz/h, for the isotope's tabulated quadrupole moment Q (Stone, IAEA, INDC(NDS)-0833, 2021). A site's number counts its element's sites in the structure's order.", "The remaining notes are on the crystal's structure and ground state.", "In our tests on compounds of Rh, Ir, Pd, Pt or Au with oxygen or a halogen, the gap in r²SCAN was typically 30 to 50% narrower than HSE06's, which may itself be too wide."], "caution": "Some of these results are doubtful; see the notes after them.", "values": {"sites": {"Li1": {"Vzz_1e21_V_per_m2": 0.22, "asymmetry": 0.66, "Vzz_axis": "towards a neighbouring O", "isotope": "7Li", "quadrupole_coupling_size_MHz": 0.213, "highest_NQR_line_MHz": 0.114}, "Li2": {"Vzz_1e21_V_per_m2": -0.164, "asymmetry": 0.95, "Vzz_axis": "towards a neighbouring O", "isotope": "7Li", "quadrupole_coupling_size_MHz": 0.159, "highest_NQR_line_MHz": 0.091}, "Li3": {"Vzz_1e21_V_per_m2": 0.087, "asymmetry": 0.72, "Vzz_axis": "at 50° to its shortest bond (to O)", "isotope": "7Li", "quadrupole_coupling_size_MHz": 0.084, "highest_NQR_line_MHz": 0.046}, "Pd": {"Vzz_1e21_V_per_m2": null}, "O1": {"Vzz_1e21_V_per_m2": 18.6, "asymmetry": 0.11, "isotope": "17O", "quadrupole_coupling_size_MHz": 11.5, "highest_NQR_line_MHz": 3.44}, "O2": {"Vzz_1e21_V_per_m2": 15.6, "asymmetry": 0.17, "isotope": "17O", "quadrupole_coupling_size_MHz": 9.63, "highest_NQR_line_MHz": 2.87}, "O3": {"Vzz_1e21_V_per_m2": -13.4, "asymmetry": 0.45, "isotope": "17O", "quadrupole_coupling_size_MHz": 8.28, "highest_NQR_line_MHz": 2.4}, "O4": {"Vzz_1e21_V_per_m2": -11.8, "asymmetry": 0.45, "isotope": "17O", "quadrupole_coupling_size_MHz": 7.3, "highest_NQR_line_MHz": 2.11}}}, "structure": {"cell": {"a": 5.081, "b": 5.097, "c": 5.812, "alpha": 72.8, "beta": 88.84, "gamma": 79.54}, "sites": [["Li", "2i", 0.1287, 0.2942, 0.6928], ["Li", "2i", 0.137, 0.2702, 0.169], ["Li", "2i", 0.4227, 0.7234, 0.5564], ["Pd", "2i", 0.3694, 0.7526, 0.0649], ["O", "1a", 0, 0, 0], ["O", "2i", 0.237, 0.5199, 0.3639], ["O", "2i", 0.2745, 0.5096, 0.8759], ["O", "2i", 0.4912, 0.9948, 0.2405]], "relaxed_in": "r²SCAN", "starting_structure": "a calculated one from the Open Quantum Materials Database"}, "ground_state": {"method": "r²SCAN", "program": "dft", "energy_above_hull_meV_per_atom": 46, "magnetic_order": "none"}, "notes_on_the_results": {"notes": ["In 10²¹ V/m², Vzz comes out as +4.81 (asymmetry 1.00) at Pd. That isn't given as a value, since it's what is left of large parts that cancel, on which our codes have disagreed.", "Where the asymmetry is near 1, Vzz's sign and axis say little."]}, "run_times": {"this_property": ["r²SCAN single point with electric field gradients (15 atoms, 288 k-points): 12 s on 16 vCPUs (Intel Xeon)."]}}